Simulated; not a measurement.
{"formula": "Ca5ZnO6", "space_group": "C2/m", "property": "point defect", "of": {"defect": "N on O's site", "site": ["O", "8j", 0.2444, 0.3381, 0.7465]}, "method": {"name": "HSE06 supercell at one k-point, with the atoms held where r²SCAN left them after a search in PBEsol, and corrected for its size", "program": "VASP 6.6.1, with our DFT code for the band gap and the permittivities, and pydefect 0.10.1 for the correction"}, "notes": ["Only the nearest neighbours are listed, so longer bonds may be left out.", "The remaining notes are on the crystal's structure and ground state.", "The gap in r²SCAN is typically 20 to 30% too narrow, by our tests."], "caution": "Some of these results are doubtful; see the notes after them.", "values": {"host_band_gap_eV": 5.14, "stable_charges": [3, 0, -1], "further_charges_may_be_stable": true, "transition_levels": [{"charges": "+3/0", "above_valence_band_eV": 1.64, "below_conduction_band_eV": 3.51}, {"charges": "0/-1", "above_valence_band_eV": 2.19, "below_conduction_band_eV": 2.95}]}, "structure": {"cell": {"a": 5.769, "b": 10.009, "c": 5.758, "beta": 109.37}, "sites": [["Ca", "2a", 0, 0, 0], ["Ca", "4g", 0, 0.3361, 0], ["Ca", "4h", 0, 0.1672, 0.5], ["Zn", "2d", 0, 0.5, 0.5], ["O", "4i", 0.2589, 0, 0.7417], ["O", "8j", 0.2444, 0.3381, 0.7465]], "relaxed_in": "r²SCAN", "starting_structure": "a calculated one from the Alexandria database"}, "ground_state": {"method": "r²SCAN", "program": "our DFT code", "energy_above_hull_meV_per_atom": 58, "magnetic_order": "none"}, "notes_on_the_results": {"notes": ["Charges from +3 to −1 were calculated, in a supercell of 72 atoms whose images lie 10.0 Å apart. There, at one mean-value k-point, away from Γ, VASP relaxed 22 defect structures with PBEsol, and then, with r²SCAN, the best at each charge that the defect held. A relaxation stops, often at its first step in the second functional, once it is predicted to gain under 4 meV more in the first or 8 meV in the second, and that gain is counted. One that runs out of steps may have up to 50 meV left. The size correction (after Kumagai and Oba) uses a static permittivity of 27 to 72 by axis. Of two sites it is on the one that is lowest at a charge of −1, by 0.01 eV in PBEsol. Its other charges were started only there, and on another site its levels may differ.", "VASP then ran HSE06 on five of the defect's structures and on the perfect cell, with the atoms held. Those are the states that were stable in r²SCAN or might become so, and the hybrid hasn't tested any other charge. The valence-band top is the perfect cell's highest level, moved by r²SCAN's step from its k-point to the true top, and the gap of 5.1 eV is HSE06's by our DFT code.", "As the Fermi level rises through the gap, the defect's charge goes from +3 to 0, then −1. (+3/0) lies 1.64 eV above the valence-band top and 3.51 eV below the conduction-band bottom. It takes more than one electron at once (negative U), and there the charge +2 lies 0.09 eV higher and +1 lies 0.46 eV higher. (0/−1) lies 2.19 eV above the valence-band top and 2.95 eV below the conduction-band bottom.", "Counting from the valence-band top, the study from r²SCAN's energies, in the same gap, has (+3/0) at 1.49 eV; (0/−1) at 2.20 eV.", "At a charge of −1, it has 1 Zn at 1.96 Å and 5 Ca at 2.35 to 2.38 Å, where O had 1 Zn at 2.30 Å and 5 Ca at 2.34 to 2.43 Å. At a charge of 0, with one unpaired electron and 84% of the atoms' spin on one N, it has 1 Zn at 2.07 Å and 5 Ca at 2.41 to 2.57 Å, where O had 1 Zn at 2.30 Å and 5 Ca at 2.34 to 2.43 Å. At a charge of +3, it has 2 O at 1.51 Å and 1 Zn at 1.94 Å, where O had 1 Zn at 2.30 Å and 5 Ca at 2.34 to 2.43 Å (of which 5 Ca are now 2.55 to 4.40 Å away), and lies 1.9 Å off the site, and one Zn atom has moved 0.7 Å away from the defect's site.", "HSE06 often makes so wide a gap too narrow, by a few tenths of an eV or, in the widest, by over 2 eV, so levels may lie further from one edge or both than is given, and one just inside the true gap may be missed."], "on_the_method": {"known_error": "Only two deep acceptors' levels were checked, which were 0.06 and 0.13 eV deeper than measured."}}, "run_times": {"this_property": ["Our DFT code, r²SCAN single point (12 atoms, 4×4×4 k-mesh): 4 s on 4 vCPUs (AMD EPYC 9R45).", "Our DFT code, HSE06 single point with band energies (12 atoms, 36 k-points, bands at 4 k-points): 48 s on 16 vCPUs (AMD EPYC).", "Our DFT code, r²SCAN single point with band energies (12 atoms, 5×5×5 k-mesh, bands at 4 k-points): 12 s on 4 vCPUs (AMD EPYC).", "Our DFT code, r²SCAN DFPT Γ-point phonons, permittivity and Born charges with their ground state (12 atoms, 4×4×4 k-mesh, further k-points of its own for the field's response): 31 s on 16 vCPUs (AMD EPYC).", "pydefect, finite-size charge corrections, 27 runs: 2 to 3 s each on 4 vCPUs, summing to 63 s.", "Its runs, timed or not, include those on the perfect crystal, and the semilocal search for the defect's structures."]}}